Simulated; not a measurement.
{"what": "the Sb 3d XPS line, atom by atom", "series": ["the Sb 3d line in this stack, by the atom's bonds and depth, with typical atoms of the commonest and the most unlike bondings"], "stack": "Al₂O₃ on Ga-terminated GaSb(001)", "model": "The clean cell has 256 atoms and is 12.3 × 12.3 Å in the plane. It repeats 16 Å of GaSb and 12 Å of amorphous Al₂O₃, with no vacuum. The cell is a periodic stack of 16 Å of GaSb(001), at its own r²SCAN lattice in the plane, and 12 Å of amorphous Al₂O₃, of about 3.1 g/cm³. The channel's two faces have 34 Ga–O and 3 Ga–H bonds. Three of the crystal's own bonds beside them have opened. The film has just enough oxygen to close every shell. The learned potentials NEP89 and PET-MAD melted the film and cooled it over about 110 ps, with restraints that kept the faces' chosen bonds, the layers and a small dipole, and kept it from crystallising. It was chosen from several such quenches for a clean gap and a weak field in the channel, in r²SCAN. r²SCAN made and undid 12 defects in it, to let it settle, and relaxed its atoms and its period. A real interface has many local structures, and this is only one model.", "method": "XPS binding energies by ΔSCF in VASP 6.6.1, with plane waves to 420 eV and PAW potentials, in the screened hybrid HSE06, the meta-GGA r²SCAN and the GGA PBEsol, each self-consistent. A binding energy is the total energy with one core electron taken from one atom, less the ground state's, with the atoms held. The valence electrons relax about the hole. The hole is spherical and has no spin, and the other core electrons are frozen, so there are no multiplets, spin–orbit splittings, satellites or widths. The structures were relaxed beforehand in our DFT code's HSE06. The runs have the one k-point (¼, ¼, ¼). The electron leaves the cell, and the hole's periodic images are removed by this study's own solution of Komsa and Pasquarello's model, with the layers' calculated optical permittivities. That leaves a lone hole at its nearest interface, with the thick layer on each side going on for ever, and with any layer of under 8.5 Å between them as it is. No layer has free carriers. The PAW files are Al_GW, Ga_d, H, O and Sb_d_GW. VASP's warning from BRMIX comes once, as a charged cell's run starts from neutral atoms' densities, and is harmless there. Where mixing didn't settle, a run went on by direct minimisation, and any error from FEXCP is that first try's.", "known_errors": "Against measurements, this study's HSE06 values (r²SCAN's at metals) were off on average by 0.32 eV (28.4%) in 55 shifts of atoms at interfaces or defects (with the right sign in 50 of the 51 of 0.3 eV or more), 0.33 eV (12.1%) in 16 shifts between layers (with the right sign in 16 of the 16 of 0.3 eV or more) and 0.42 eV (42% of a typical shift of 1 eV) in 38 lines counted from another element's or from a metal's Fermi level. Our marks are 25% with nine right signs in ten for each of the first two groups, and 0.5 eV for the third. By those, the first misses. Without GeO₂'s values, whose miss led us to change Ge's PAW file, the first group was 0.29 eV (26.6%) off, and the first misses. 49 more measured values have no calculated one. A measured peak's assignment to a bonding is itself often inferred, and some were measured on another shell, as Ga's and Ge's 3d. As a test of the frozen core, HSE06's shifts between gas molecules were set against all-electron ΔSCF in PySCF: Sb 3d was, in one shift, 0.10 eV (3%) too large. In r²SCAN, a cell of twice the area moved six shifts in three clean stacks by up to 0.04 eV (4% of a shift of 1 eV), and a 4 × 4 mesh of k-points by up to 0.01. A shift between two layers includes this model's interface dipole. Its error can only be judged from the band offsets, which have the functional's own error too. In our DFT code's HSE06 its barrier for holes from GaSb into amorphous Al₂O₃, as a mean over its interfaces, is 0.21 eV (7%) over the median of 2 laboratories' measurements.", "notes": ["No value is given where a run didn't converge or gave no result. That is so in PBEsol for Sb43, Sb75 and Sb12."], "conventions": "A shift is positive where the binding energy is higher, and counts from a layer's mean line in the clean stack: Sb 3d from that of the GaSb. A mean line is that of the layer's regular inner atoms, with their mean initial state and the mean screening of up to three of them. A shift's initial-state part is that of the core's Kohn–Sham level in the ground state, and its final-state part is the rest, which comes from how the hole is screened. Each binding energy is calculated as a difference from the same line in a gas. A shift uses no measured value. The valence edge of GaSb is its bulk's, at the layer's middle in the clean stack, in each functional's own bands, and a crystal's includes spin–orbit coupling. Its distance from this cell's last filled level is our DFT code's, with r²SCAN's for PBEsol. A measurement from the Fermi level is higher by that level's height over the edge. An IAO charge is an atom's charge in our DFT code's intrinsic atomic orbitals, in HSE06, without the hole. Atoms keep their numbers in the clean stack. A depth counts from the plane that divides two layers, which an interface's own atoms can lie on either side of. Interface 1 is the upper cation-terminated (001) face of GaSb under Al₂O₃. Interface 2 is the lower cation-terminated (001) face of GaSb under Al₂O₃.", "mean_lines": [{"line": "Sb 3d", "layer": "GaSb", "inner_atoms": 24, "of_which_a_hole_counts_in_the_mean": 1, "shift_eV": "the zero", "Sb 3d binding energy from the valence edge of GaSb, less that of gaseous SbH₃ from the vacuum, eV": {"HSE06": -7.69, "r²SCAN": -7.54}, "part of the line that is screening by the other layers, in the continuum model, eV": 0.02}], "atoms_with_a_hole": [{"atom": "Sb43", "place": "8.1 Å into the GaSb from interface 1", "bonds_angstrom": {"Ga35": 2.635, "Ga49": 2.652, "Ga52": 2.654, "Ga34": 2.667}, "iao_charge": 0.2, "Sb 3d shift, eV": {"HSE06": 0.0, "r²SCAN": 0.01}}, {"atom": "Sb75", "place": "2.0 Å into the GaSb from interface 1", "bonds_angstrom": {"Ga66": 2.651, "Ga84": 2.664, "Ga67": 2.692, "Ga81": 2.699}, "iao_charge": 0.18, "Sb 3d shift, eV": {"HSE06": 0.17, "r²SCAN": 0.15}}, {"atom": "Sb12", "place": "2.1 Å into the GaSb from interface 2", "bonds_angstrom": {"Ga20": 2.607, "Ga4": 2.654, "Ga23": 2.678}, "bond_angles_degrees": [99, 103, 104], "iao_charge": 0.13, "Sb 3d shift, eV": {"HSE06": -0.52, "r²SCAN": -0.52}}], "agreement_of_the_functionals_on_those_shifts": {"margin": 0.1, "r²SCAN against HSE06": {"on_each_atom's_sign": {"agree": 2, "disagree": 0, "too_close_to_tell": 1}, "on_each_pair's_order": {"agree": 3, "disagree": 0}, "mean_difference": -0.00333, "mean_absolute_difference_as_percent_of_the_mean_size": 4.3, "mean_absolute_difference_in_changes_between_atoms_as_percent_of_their_mean_size": 4.3}}, "median minutes for one hole on 32 CPUs, with each functional starting from the last one's orbitals": {"r²SCAN": 46.0, "HSE06": 123.2}, "run_times": ["single points of the ground state in VASP, in PBEsol, then r²SCAN, then HSE06 (256 atoms): 18,922 s on 32 vCPUs (AMD EPYC).", "single points with a core hole in VASP, in PBEsol, then r²SCAN, then HSE06, 3 runs (256 atoms): 12,024 to 16,777 s each on 32 vCPUs (AMD EPYC)."]}